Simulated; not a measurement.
{"formula": "RbMgScO3", "space_group": "Cmcm", "property": "orbital make-up of the electronic states", "method": {"name": "r²SCAN, with Löwdin's projections of the states", "program": "our DFT code", "known_error": "In our tests on 61 crystals, our DFT code and VASP agreed within 0.05 eV on a centre and 1 point on a share nine times in ten, but another choice of orbitals often changes a share by 10 to 60% of itself, and typically moves a centre by 0.1 eV, or by 0.3 for an early metal's d and 0.7 for a metal's p."}, "notes": ["Our DFT code projects the states on free atoms' orbitals, made orthogonal by Löwdin's method, and our own script averages over energy, so counts and shares are approximate.", "A shell's centre is the mean energy of the middle 80% of its filled states, over all its element's atoms, and its marks are the means around their 10% and 90% points. Its count includes its share of the bonds, so a formally empty shell has one too.", "What a shell has below the lowest energy that is counted, as in the 2s bands of N, O and F, is left out, so its count can be short.", "Energies are from the valence-band top, and states are counted down to −12 eV, or −17 for Rb 4p. A shell may have gaps between its marks, so its centre is a mean and needn't be a level. Weight in a distant band can pull a mark far out, and the centre too.", "The shares of the highest filled and the lowest empty state are means over any states that are degenerate with them. Those within 0.3 eV can differ, since a flatter band nearby can outweigh that state.", "The rest of the states lies in shells that aren't named, such as most elements' outer s, or in no orbital, as between the atoms. At the lowest empty state it is so large that the named shells are a poor description. Most metals' empty p shells aren't projected on, so their neighbours' counts and shares take in part of that weight.", "The d shell of Sc is wide enough to take in part of the neighbours' states, so its weight in the filled states can be too high.", "These states are calculated without spin–orbit coupling, which would split Rb 4p.", "The remaining notes are on the crystal's structure and ground state.", "The gap in r²SCAN is typically 20 to 30% too narrow, by our tests."], "structure": {"cell": {"a": 5.64, "b": 10.573, "c": 5.658}, "sites": [["Rb", "4c", 0, 0.2458, 0.25], ["Mg", "4c", 0, 0.9354, 0.25], ["Sc", "4c", 0, 0.5659, 0.25], ["O", "4c", 0, 0.748, 0.25], ["O", "8e", 0.2507, 0, 0]], "relaxed_in": "r²SCAN", "starting_structure": "a calculated one from the Alexandria database"}, "values": {"filled_shells": {"Rb 4p": {"electrons_per_atom": 5.9, "centre_eV": -9.3, "lower_mark_eV": -9.6, "upper_mark_eV": -9.0}, "Sc 3d": {"electrons_per_atom": 1.3, "centre_eV": -1.95, "lower_mark_eV": -3.6, "upper_mark_eV": -0.8}, "O 2p": {"electrons_per_atom": 5.2, "centre_eV": -1.53, "lower_mark_eV": -3.1, "upper_mark_eV": -0.4}}, "shares_within_0.3_eV_of_the_valence_band_top_percent": {"O 2p": 93, "Sc 3d": 2, "the rest": 4}, "shares_within_0.3_eV_of_the_conduction_band_bottom_percent": {"Sc 3d": 79, "O 2p": 6, "the rest": 14}, "shares_of_the_highest_filled_state_percent": {"O 2p": 95, "Sc 3d": 1, "the rest": 4}, "shares_of_the_lowest_empty_state_percent": {"Sc 3d": 43, "O 2p": 1, "the rest": 56}}, "ground_state": {"method": "r²SCAN", "program": "our DFT code", "energy_above_hull_meV_per_atom": 33, "magnetic_order": "none"}, "notes_on_the_results": {"notes": ["The highest energy at which Rb 4p holds most of the states is −8.96 eV, and the next band begins 5.10 eV above that."]}, "run_times": {"this_property": ["Our DFT code, r²SCAN single point with density of states (12 atoms, 5×5×5 k-mesh, 1,210-point k-mesh for the density of states): 15 s on 16 vCPUs (AMD EPYC)."]}}